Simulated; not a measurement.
{"formula": "Na3As", "space_group": "P6_3/mmc", "property": "refractive index and optical absorption", "method": {"name": "r²SCAN by independent particles, moved to HSE06's gap, without excitons, local fields, phonons or spin–orbit coupling", "program": "dft", "known_error": "In our tests on 54 crystals with direct gaps over 1.2 eV, it missed the refractive index measured below the gap by 3% on average, while Abbe numbers were about a quarter too high, and absorption near the edge was often only half the measured."}, "caution": "Some of these results are doubtful; see the notes after them.", "values": {"refractive_index_at_long_wavelengths": 2.73, "electronic_permittivity": 7.45, "refractive_index_at_589_nm": 3.08, "refractive_index_at_589_nm_by_polarisation": {"across c": 3.01, "along c": 3.2}, "birefringence_at_long_wavelengths": 0.028, "birefringence_at_589_nm": 0.183, "abbe_number": null, "onset_of_direct_absorption_at_1_per_μm_eV": 0.82, "onset_above_band_gap_eV": 0.07, "onset_of_direct_absorption_at_10_per_μm_eV": 2.26, "direct_absorption_at_589_nm_per_μm": 8.9, "efficiency_of_an_ideal_solar_cell_0.5_μm_thick_by_direct_absorption_percent": 23.0}, "structure": {"cell": {"a": 5.04, "c": 8.976}, "sites": [["Na", "2b", 0, 0, 0.25], ["Na", "4f", "1/3", "2/3", 0.5808], ["As", "2c", "1/3", "2/3", 0.25]], "relaxed_in": "r²SCAN", "starting_structure": "a calculated one from the Materials Project"}, "ground_state": {"method": "r²SCAN", "program": "dft", "energy_above_hull_meV_per_atom": 0, "magnetic_order": "none"}, "notes_on_the_results": {"notes": ["Every transition is moved up by 0.06 eV, which makes the least direct gap 0.74 eV, as in HSE06. That is also its band gap.", "The transition across r²SCAN's least direct gap, at Γ, is allowed: its Kane energy 2|p|²/m is 4.33 eV, as a mean over polarisations (6.5 across c and 0.00 along c). That is summed over the 2 transitions within about 0.03 eV of the lowest.", "Some polarisation reaches 1 per μm at 0.78 eV, and at 1.00 eV all of them do, a spread of 0.22 eV. By axis, it is first reached at 0.78 eV across c and 1.00 eV along c.", "Up to 8 eV, the mean ε₂, smoothed, has peaks of 12 at 2.9 eV and 7.2 at 4.7 eV.", "Light of 589 nm lies above the direct gap, so the index there is the real part of a complex one, which we haven't tested and which can change fast with the wavelength. The mean index rises by 0.7006 from 656 to 486 nm, for an Abbe number of 3.0, which doesn't count, since the crystal absorbs at or near those wavelengths.", "Sunlight (AM1.5G) offers 58.2 mA/cm² above the band gap of 0.74 eV, of which a film 500 nm thick on a mirror, with no reflection at its front, absorbs 54.0. With only the radiative loss of a perfect absorber with that gap, a film's efficiency would be 23.0%.", "Spin–orbit coupling, which is left out, narrows the band gap by 0.07 eV, and may move the onsets by as much.", "The onsets share the error of HSE06's gap. In our tests on 27 semiconductors to which it gave under 1 eV, HSE06 missed the measured gap by 0.2 eV on average.", "The remaining notes are on the crystal's structure and ground state.", "At its size, the gap in r²SCAN is typically 20 to 40% too narrow, by our tests, and can be under half the real one."]}, "run_times": {"this_property": ["HSE06 single point with band energies (8 atoms, 81 k-points, bands at 4 k-points): 20 s on 16 vCPUs (AMD EPYC).", "r²SCAN single point with independent-particle optics, 2 runs (8 atoms, 196 k-points): 7 s (1 k-point for the optics, 13 empty bands) and 2.0 min (37 empty bands) on 4 vCPUs (AMD EPYC).", "Together these used 14 vCPU-minutes."]}}